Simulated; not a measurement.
{"film": "amorphous InGaZnO₄", "defect": "an oxygen vacancy", "method": "Plane-wave PAW DFT in VASP 6.6.1, with the potentials In_d, Ga_d_GW, Zn, O and H, at 450 eV, in a periodic amorphous cell of about 72 metal atoms, made self-consistent at the one k-point (¼, ¼, ¼). Each run begins with a rough one in PBEsol, which in a charged cell gives a BRMIX warning, as it starts from neutral atoms. Every run is a single point at a structure that r²SCAN relaxed in our DFT code, in a cell that a learned potential had quenched. A defect's structure is a minimum from a search about one site. It needn't be the lowest there, nor its charge the stable one. The cell has one defect for about 100 O, and a uniform background cancels any charge. Its O are matched to the perfect film's by the least movement, which also names any vacant site, and a distance from the defect is from the nearest of that site and its H. The O K edge is the absorption of X-rays by one O's 1s electron, in the dipole approximation, as the mean of three polarisations. The cell is made self-consistent, without spin, with a whole 1s electron or half of one taken from that O and from the cell, in the meta-GGA r²SCAN or LAK. With that density held, the empty levels are found at four special k-points. A line's energy is its level, plus the cost in total energy of the whole hole in the same functional, plus one constant for each method, which puts crystalline ZnO's highest peak at 537.6 eV, the median of seven published spectra, which span 1.1 eV. Lines are Gaussians, 1 eV wide at half height, and there are no vibrations or excitations of a second electron. Everything is for 528 to 548 eV. The edge is where the cross-section first reaches 0.25 Mb, the mean energy is weighted by it, and a peak is a maximum that stands out by 3% of the highest. An initial-state shift is the depth of r²SCAN's 1s level with no hole, less the mean in the perfect cell. For that, the levels of the half of the atoms that lie furthest from the defect are aligned with the perfect cell's. The O is the hydroxyl's, or at a vacancy the one within 4 Å whose level the vacancy changes most, up or down. It's compared with the O at the same site of the perfect film. A film's spectrum would be the mean over all its O. In, Ga and Zn count as bonded to O within 2.65, 2.35 and 2.5 Å, and to H within 2.45, 2.2 and 2.25, and H to O within 1.3.", "film's_making": "The film is modelled by 8 cubic, periodic and stoichiometric cells of 168 atoms, with no surface and no hydrogen of their own. A learned potential cooled each from a melt, at 10 K/ps from 1,900 to 700 K, at no pressure. r²SCAN relaxed the cells to zero pressure, though a cube keeps a shear stress of about 1 GPa, and aged them: it put a vacancy (neutral, and +2) or a proton at each O, or a hydride beside each metal atom, relaxed, undid that and relaxed again, and kept any form that was over 0.04 eV lower with no O–O or metal–metal bond. A wider search can still find lower ones. A sputtered or ALD film isn't made so, and its structure may differ.", "known_errors": "At three sites in r²SCAN with a whole hole, a 3×3×3 mesh in place of the four k-points changed the cross-section by 1% on average, and moved the edge and peaks by at most 0.1 eV, though a faint peak can come or go. No larger cell was tried, and no second code has repeated a spectrum.", "lab_check": "Six measured peaks of crystalline β-Ga₂O₃, In₂O₃ and Mg(OH)₂ were compared with our nearest ones. On the scale that we had fixed beforehand, from the highest peaks of ZnO and MgO, r²SCAN's with a whole hole were 1.0 eV off on average, or 30% of the peaks' spacing, which misses our bar of 15%. That matched different peaks of MgO, so after seeing the spectra we set the scale here on ZnO alone. On it the miss is 0.5 eV (15%) with a whole hole in either functional, which is no fresh test. Half a hole does as well on the oxides, but gives no separate first peak in the hydroxide. The heights weren't checked, and we found no measured spectrum of a film like these or of a defect.", "series": "O K edges: oxygen vacancies in amorphous InGaZnO₄", "cell": {"name": "cell 5, site 92", "atoms_with_no_defect": "In24 Ga24 Zn24 O96", "side_Å": 12.84, "film's_density_g/cm³": 5.84}, "charge": "0", "metals_about_the_vacant_site_in_the_perfect_film": "In3Ga", "atoms_within_4_Å_of_the_defect_or_described_below,_by_their_numbers_in_this_cell,_xyz_in_Å": "the vacant site: 0.00 0.00 0.00; Ga 32: 0.88 -0.69 -0.81; In 12: 0.28 1.25 1.34; In 4: -1.56 -1.26 0.94; O 76: -0.12 -0.08 -2.37; In 23: -1.72 1.04 -1.64; O 105: -1.19 2.33 0.03; O 165: -1.55 0.55 2.29; O 152: -2.81 0.22 -0.04; O 77: 1.00 -2.59 -0.70; O 117: 2.49 0.11 -1.42; O 135: 0.08 -2.19 2.06; O 154: 2.24 2.20 0.65; O 142: 1.27 0.19 3.03; O 85: -2.13 -2.42 -0.83; Ga 47: 2.49 1.99 -1.24; O 146: 1.01 2.91 -1.88; Zn 58: -2.84 1.80 1.35; Zn 53: 1.66 -3.26 1.18; Ga 31: 0.29 -1.34 3.67; Zn 66: -0.63 -3.82 -0.90", "O": "atom 146", "is": "the most changed O within 4 Å", "neighbours_(and_how_many_O_each_metal_has)": "Ga at 1.85 Å (4 O), In at 2.12 Å (5 O), In at 2.15 Å (5 O)", "from_the_defect_Å": 3.6, "in_the_perfect_film": "Ga at 1.90 Å (4 O), In at 2.18 Å (5 O), In at 2.23 Å (6 O), In at 2.56 Å (6 O)", "moved_from_there_Å": 0.31, "initial-state_shift_in_r²SCAN_eV": -0.07, "of_which_the_change_from_the_perfect_film_eV": -0.53, "absorption_in_the_perfect_film": {"cross-section_in_Mb_at_every_0.5_eV_from_528_eV": {"r²SCAN, whole hole": "0.00 0.00 0.00 0.00 0.00 0.00 0.01 0.07 0.24 0.65 1.17 1.29 1.04 0.85 0.77 0.73 0.68 0.66 0.62 0.61 0.64 0.70 0.70 0.64 0.58 0.52 0.49 0.44 0.37 0.35 0.34 0.30 0.27 0.27 0.27 0.27 0.28 0.31 0.34 0.40 0.42", "r²SCAN, half a hole": "0.00 0.00 0.00 0.00 0.00 0.01 0.05 0.13 0.31 0.67 1.10 1.17 1.00 0.93 0.95 0.93 0.88 0.79 0.72 0.74 0.82 0.93 0.92 0.80 0.71 0.68 0.63 0.53 0.47 0.45 0.41 0.37 0.35 0.32 0.31 0.31 0.33 0.35 0.41 0.45 0.46", "LAK, whole hole": "0.00 0.00 0.00 0.00 0.00 0.00 0.01 0.07 0.26 0.68 1.18 1.26 1.01 0.85 0.77 0.71 0.64 0.62 0.60 0.58 0.60 0.64 0.67 0.62 0.56 0.49 0.47 0.43 0.37 0.35 0.34 0.29 0.26 0.26 0.26 0.27 0.28 0.30 0.34 0.40 0.43"}, "peaks_in_eV_(and_Mb)": {"r²SCAN, whole hole": "533.3 (1.31), 538.7 (0.71)", "r²SCAN, half a hole": "533.3 (1.20), 538.7 (0.95)", "LAK, whole hole": "533.3 (1.29), 538.9 (0.67)"}, "edge_eV": {"r²SCAN, whole hole": 532.01, "r²SCAN, half a hole": 531.87, "LAK, whole hole": 531.98}, "mean_energy_eV": {"r²SCAN, whole hole": 538.19, "r²SCAN, half a hole": 538.38, "LAK, whole hole": 538.17}}, "absorption_with_the_defect": {"cross-section_in_Mb_at_every_0.5_eV_from_528_eV": {"r²SCAN, whole hole": "0.00 0.00 0.00 0.00 0.00 0.01 0.04 0.12 0.30 0.62 0.93 0.97 0.93 0.92 0.82 0.72 0.62 0.56 0.53 0.54 0.58 0.72 0.86 0.82 0.68 0.59 0.54 0.47 0.43 0.42 0.39 0.35 0.32 0.29 0.27 0.27 0.29 0.33 0.40 0.43 0.41", "r²SCAN, half a hole": "0.00 0.00 0.00 0.00 0.01 0.03 0.08 0.17 0.34 0.58 0.79 0.87 0.95 1.00 0.99 0.90 0.76 0.63 0.58 0.58 0.67 0.92 1.08 0.98 0.85 0.78 0.71 0.62 0.56 0.53 0.49 0.45 0.39 0.33 0.31 0.32 0.37 0.43 0.46 0.45 0.43", "LAK, whole hole": "0.00 0.00 0.00 0.00 0.00 0.01 0.04 0.12 0.31 0.63 0.93 0.96 0.93 0.92 0.81 0.69 0.59 0.54 0.52 0.52 0.55 0.68 0.84 0.79 0.64 0.55 0.51 0.46 0.43 0.42 0.39 0.35 0.32 0.29 0.27 0.27 0.28 0.32 0.40 0.42 0.40"}, "peaks_in_eV_(and_Mb)": {"r²SCAN, whole hole": "533.3 (0.99), 539.1 (0.87)", "r²SCAN, half a hole": "534.7 (1.01), 539.0 (1.08), 547.1 (0.46)", "LAK, whole hole": "533.3 (0.98), 539.1 (0.84)"}, "edge_eV": {"r²SCAN, whole hole": 531.9, "r²SCAN, half a hole": 531.77, "LAK, whole hole": 531.88}, "mean_energy_eV": {"r²SCAN, whole hole": 538.52, "r²SCAN, half a hole": 538.75, "LAK, whole hole": 538.49}}, "change_from_the_perfect_film_eV": {"edge": {"r²SCAN, whole hole": -0.11, "r²SCAN, half a hole": -0.1, "LAK, whole hole": -0.1}, "mean energy": {"r²SCAN, whole hole": 0.33, "r²SCAN, half a hole": 0.37, "LAK, whole hole": 0.32}}, "run_times": ["r²SCAN ground state, with core levels and field gradients, in VASP, 2 runs (167 to 168 atoms): 502 to 1,020 s each on 16 vCPUs (AMD EPYC, Intel Xeon).", "r²SCAN single point with a core hole, and its absorption at that density, in VASP, 2 runs (167 to 168 atoms): 1,847 to 2,081 s each on 16 vCPUs (AMD EPYC, Intel Xeon).", "r²SCAN single point with half a core hole, and its absorption at that density, in VASP, 2 runs (167 to 168 atoms): 1,400 to 2,127 s each on 16 vCPUs (AMD EPYC, Intel Xeon).", "LAK single point with a core hole, and its absorption at that density, in VASP, 2 runs (167 to 168 atoms): 2,303 to 2,487 s each on 16 vCPUs (AMD EPYC).", "LAK ground state, with core levels and field gradients, in VASP, 2 runs (167 to 168 atoms): 606 to 685 s each on 16 vCPUs (AMD EPYC, Intel Xeon)."]}